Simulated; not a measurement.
{"formula": "Cu2CoSnS4", "space_group": "I-42m", "property": "the electronic and static permittivities, Born charges and optical vibrations at Γ", "method": {"name": "the dielectric response, starting from the crystal as relaxed in BLYP", "program": "our DFT code", "as_run": ["Our DFT code calculated the response to a field and the vibrations at Γ by perturbation theory in BLYP, for the relaxed crystal, in its magnetic order and averaged over that order's domains. The k-mesh may be coarse for the vibrations. It wasn't refined further, since a small error in their forces would change the static permittivity by under 4%."], "in_general": "Perturbation theory gives the electronic permittivity and, except in most magnets, the Born charges. Where it can't take the ground state's functional, another stands in. Harmonic vibrations give the ions' part. Against measurements, r²SCAN's electronic permittivity was typically 5% off (HSE06's 2%), at worst 31% high or 66% low, and the top frequency 3%. Across 120 crystals, r²SCAN's static permittivity was typically 4% off below 20, and 21% above. Our DFT code gives the electrons' response and force constants. A repeat uses VASP. Our own scripts take slopes where runs give only forces or Berry phases, impose symmetry and sum rules, find the modes, and apply Gonze and Lee's formulas.", "caveats": ["In our tests r²SCAN's ε∞ was 7% above measurement in GaAs, but 29% in Cu₂O, whose band edge has d states.", "The ground state's runs didn't search the filling of the open d or f shell, so a state of lower energy, perhaps with a gap, may have been missed."]}, "caution": "Some of these results are doubtful; see the notes after them.", "values": {"electronic_permittivity": null, "static_permittivity": null, "refractive_index": null, "birefringence": null, "lowest_optical_vibration_at_Γ_in_cm⁻¹": null, "highest_vibration_at_Γ_without_the_longitudinal_shift_in_cm⁻¹": null, "highest_vibration_at_Γ_with_the_longitudinal_shift_in_cm⁻¹": null}, "structure": {"cell": {"a": 5.533, "c": 10.999}, "sites": [["Cu", "4d", 0, 0.5, 0.25], ["Co", "2a", 0, 0, 0], ["Sn", "2b", 0, 0, 0.5], ["S", "8i", 0.2317, 0.2317, 0.1305]], "relaxed_in": "BLYP", "starting_structure": "a measured one from the Crystallography Open Database"}, "notes_on_the_results": {"notes": ["Our DFT code calculated the response to a field and the vibrations at Γ by perturbation theory in BLYP, for the relaxed crystal, in its magnetic order and averaged over that order's domains. The k-mesh may be coarse for the vibrations. It wasn't refined further, since a small error in their forces would change the static permittivity by under 4%.", "This tool's values are printed only as calculated, and are too unsure to count as results. In BLYP the gap is only 0.07 eV, which is under the limit that we set for relying on the response to a field. The response to a field didn't converge with the k-points. Our DFT code puts the error of ε∞ at 10.", "Electronic permittivity ε∞, with the ions held: 27.33 in the plane of a and b and 29.40 along c, with a mean of 28.02. Well below the gap and above the vibrations, the mean gives a refractive index of 5.294, and the birefringence is 0.194, with the higher index for a field along c. In BLYP, whose gaps are usually too narrow, the least direct gap is only 0.09 eV, so the index and the figures that follow from it may be too large. In our tests r²SCAN's ε∞ was 7% above measurement in GaAs, but 29% in Cu₂O, whose band edge has d states.", "Born charges in e, as means over directions: Cu +1.00, Co +0.84, Sn +3.00 (principal values +2.36, +3.32 and +3.32), S −1.46 (principal values −2.27, −1.19 and −0.91).", "Static permittivity, with the ions free and the cell held: 30.1 in the plane of a and b and 30.9 along c, with a mean of 30.4. Of the 2.33 that the ions add to the mean, 0.90 comes from the vibration at 276 cm⁻¹ (kinetic energy 81% S and 14% Sn), 0.47 from that at 216 cm⁻¹ (76% S and 17% Cu) and 0.33 from that at 150 cm⁻¹ (39% Co, 28% Cu, 22% Sn and 11% S). The lowest vibration that adds 0.1 or more is at 139 cm⁻¹ (67% Cu, 17% Co and 11% S), and adds 0.13. The polar vibrations' mean frequency, weighted by what each adds and taken over inverse squares, is 196 cm⁻¹. That leaves out those under 102 cm⁻¹, which together add only 0.05.", "Optical vibrations at Γ, without the longitudinal shift, in cm⁻¹: 80, 82* (×2), 102* (×2), 106*, 139*, 150* (×2), 216* (×2), 230, 243, 265, 268* (×2), 273*, 276* (×2), 277, 288*. Those marked * are infrared-active. The lowest one's kinetic energy is 94% Cu, and the highest one's 87% S and 11% Sn. With the field that a long polar wave brings, the highest frequency in any direction is 289 cm⁻¹."], "on_the_method": {"caveats": ["This tool's values are printed only as calculated, and are too unsure to count as results.", "In BLYP, whose gaps are usually too narrow, the least direct gap is only 0.09 eV, so the index and the figures that follow from it may be too large."]}}, "run_times": {"this_calculation": ["Our DFT code, BLYP DFPT Γ-point phonons, permittivity and Born charges with their ground state (16 atoms, 120 k-points, 672-point k-mesh for the field's response in a reduced basis, spin-polarised): 28 min on 32 vCPUs (AMD EPYC).", "Our DFT code, BLYP DFPT permittivity and Born charges with their ground state (16 atoms, 480 k-points, 1,536-point k-mesh for the field's response in a reduced basis, spin-polarised): 16 min on 32 vCPUs (AMD EPYC).", "Together these used 23 vCPU-hours."]}}